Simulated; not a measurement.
{"formula": "C28H12F2I2N4S12", "space_group": "P-1", "property": "plasma frequency and Fermi velocity", "method": {"name": "r²SCAN+rVV10", "program": "The DFT code and BoltzTraP2 26.3.1", "known_error": "In our tests on 28 metals, its plasma frequencies missed the measured ones by 13% in the median and were mostly too high, most of all in the magnets Fe and FeSn, at 1.7 and 2.6 times the measured."}, "notes": ["BoltzTraP2 interpolated the bands from 388 irreducible k-points. The sums over the Fermi surface are at 300 K, without spin–orbit coupling. The plasma frequency is Drude's, unscreened. All electrons are taken to have one mean free path λ, which isn't calculated. Correlations that make electrons heavier are left out.", "These are the figures of the magnetic order that is given, and can change much with that order.", "The remaining notes are on the crystal's structure and ground state.", "Without a U, r²SCAN+rVV10 can turn an insulating salt or complex with moments into a metal."], "caution": "The crystal's structure or ground state is in some doubt; see the notes after the results.", "values": {"plasma_frequency_eV": 0.73, "rms_fermi_velocity_1e5_m_per_s": 1.68, "resistivity_times_mean_free_path_1e-16_ohm_m2": 161, "lowest_plasma_frequency_eV": 0.21, "highest_plasma_frequency_eV": 1.11, "resistivity_times_mean_free_path_along_best_axis_1e-16_ohm_m2": 74.1, "resistivity_times_mean_free_path_along_worst_axis_1e-16_ohm_m2": null, "spin_polarisation_of_current_percent": -10}, "structure": {"cell": {"a": 6.648, "b": 7.556, "c": 17.412, "alpha": 93, "beta": 98.75, "gamma": 103.72}, "sites": [["C", "2i", 0.028, 0.2251, 0.0344], ["C", "2i", 0.034, 0.116, 0.1716], ["C", "2i", 0.0344, 0.7215, 0.0374], ["C", "2i", 0.0355, 0.9889, 0.6184], ["C", "2i", 0.0614, 0.2674, 0.5617], ["C", "2i", 0.0556, 0.6273, 0.1782], ["C", "2i", 0.0676, 0.9028, 0.428], ["C", "2i", 0.1873, 0.5015, 0.3177], ["C", "2i", 0.2353, 0.1538, 0.1608], ["C", "2i", 0.2556, 0.6583, 0.1631], ["C", "2i", 0.2837, 0.952, 0.464], ["C", "2i", 0.3722, 0.8282, 0.5075], ["C", "2i", 0.3979, 0.6332, 0.3175], ["C", "2i", 0.4208, 0.1233, 0.4589], ["H", "2i", 0.0223, 0.9314, 0.7759], ["H", "2i", 0.152, 0.4958, 0.3769], ["H", "2i", 0.1853, 0.3636, 0.2956], ["H", "2i", 0.2785, 0.6942, 0.5157], ["H", "2i", 0.4005, 0.7728, 0.3381], ["H", "2i", 0.4793, 0.4115, 0.6452], ["N", "2i", 0.1338, 0.9082, 0.6574], ["N", "2i", 0.1691, 0.409, 0.5544], ["S", "2i", 0.0343, 0.4317, 0.7359], ["S", "2i", 0.138, 0.3549, 0.8991], ["S", "2i", 0.151, 0.8513, 0.9039], ["S", "2i", 0.2882, 0.2306, 0.0718], ["S", "2i", 0.2954, 0.7256, 0.0712], ["S", "2i", 0.4801, 0.6359, 0.2229], ["I", "2i", 0.4914, 0.135, 0.2421], ["F", "2i", 0.3424, 0.2455, 0.4182]], "relaxed_in": "r²SCAN+rVV10", "starting_structure": "a measured one from the Crystallography Open Database"}, "ground_state": {"method": "r²SCAN+rVV10", "program": "dft", "energy_above_hull_meV_per_atom": 403, "magnetic_order": "ferromagnetic", "kind_of_order_is_decided_in_this_method": false}, "notes_on_the_results": {"notes": ["The plasma frequency is 1.11 eV at 4° from b, 0.58 at 7° from the normal to the bc plane and 0.21 at 3° from the normal to the ab plane, with a root mean square of 0.73.", "The resistivity times λ is 74.1 × 10⁻¹⁶ Ω m² at 5° from b, 224 at 8° from the normal to the bc plane and 1400 at 3° from the normal to the ab plane, with a harmonic mean of 161. A product of over 999 isn't given as a value, since it is only rough, and the k-mesh's noise can make it far too low.", "The mean plasma frequency is 0.49 eV for the majority spin and 0.54 eV for the minority spin, which add in squares. In these sums the two spins have 0.03 and 0.07 states per eV and atom, with root-mean-square velocities of 1.98 and 1.52 × 10⁵ m/s. With one relaxation time, the current's spin polarisation is 10%, in favour of the minority spin.", "The remaining notes are on the crystal's structure and ground state.", "Its volume ends 5% smaller than in the measured structure from which it began. The calculation leaves out thermal and zero-point expansion.", "The magnetic order is undecided, since no order with opposed spins was tried. DFT often gives a metal weak moments that the real one lacks, so this one's may not be real.", "The ground state's Fermi level lies about 0.3 eV below a gap of about 1.2 eV, with 2 holes between them for every 60 atoms."]}, "run_times": {"this_property": ["r²SCAN+rVV10 single point with band energies, 5 runs (60 atoms, 128 k-points, spin-polarised): from 3.6 min (bands at 136 k-points) to 17 min (bands at 388 k-points) on 16 vCPUs, summing to 46 min.", "BoltzTraP2, band interpolation and Boltzmann transport, 3 runs (60 atoms, 6 bands): from 2 s (136 irreducible k-points) to 3 s (388 irreducible k-points) on 4 vCPUs (AMD EPYC), summing to 8 s.", "Together these used 12 vCPU-hours."]}}